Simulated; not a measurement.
{"formula": "Sr2Ni3Ge5", "space_group": "Ibam", "property": "relaxed structure and formation energy", "method": {"name": "r²SCAN", "program": "dft", "known_error": "On alloys and other crystals with few anions or none in our tests, it missed measured formation enthalpies by 0.05 eV per atom and volumes by 1.5% on average. Its competing phases and elements may have used any of our builds. Put on one zero, their energies agreed within 0.13 meV per atom in nine of ten, but about one magnetic run in fifty ended in another state."}, "notes": ["A learned potential took the relaxation's first steps, and DFT finished it. No distortion of lower symmetry was looked for, except any that an order of spins or orbitals brings, so the crystal may be unstable against one.", "The hull is built from a list of measured and predicted phases of these elements, in the same method. Most of those were relaxed by a learned potential and then loosely by DFT, which in a few left the potential's cell as it was.", "In our tests the cohesive energies of 22 transition metals missed by 0.4 eV per atom on average, and a compound carries its elements' errors in proportion.", "The states at the Fermi level are averaged over about 0.1 eV.", "A label such as Ni1 counts that element's sites, in the structure's order.", "The formation energy is relative to fcc Sr (ferromagnetic in r²SCAN, unlike the real metal; the moments lower that metal by about 8 meV per Sr atom), ferromagnetic fcc Ni and diamond Ge.", "Our list of phases has no other structure of this formula, so none was compared."], "values": {"formation_energy_eV_per_atom": -0.475, "energy_above_hull_meV_per_atom": 17, "cohesive_energy_eV_per_atom": 4.17, "band_gap_eV": 0.0, "states_at_fermi_level_per_eV_per_atom": 0.36, "unenhanced_sommerfeld_coefficient_mJ_per_K2_per_mol_of_atoms": 0.84, "density_g_per_cm3": 6.65, "volume_Å3_per_atom": 17.83, "magnetic_order": "none", "dimensions_of_bonding": 3, "is_polar": false, "nearest_neighbours_Å": {"Ni–Ge": 2.4, "Sr–Ge": 3.04}, "neighbours": {"Sr": "10 Ge at 3.04 to 3.29 Å and 6 Ni at 3.20 to 3.39 Å", "Ni1": "6 Ge (4 at 2.44 and 2 at 2.90 Å), 2 Ni at 2.98 Å and 4 Sr at 3.38 Å", "Ni2": "5 Ge (2 at 2.40, 2 at 2.43 and 1 at 2.44 Å) and 4 Sr (1 at 3.20, 2 at 3.25 and 1 at 3.39 Å)", "Ge1": "4 Ni at 2.43 Å, 4 Ge (2 at 2.98 and 2 at 3.07 Å) and 4 Sr at 3.25 Å", "Ge2": "3 Ni (2 at 2.40 and 1 at 2.90 Å), 4 Ge (2 at 2.67 and 2 at 2.98 Å) and 4 Sr (2 at 3.21 and 2 at 3.27 Å) [1 more Ge at 3.07 Å]", "Ge3": "3 Ni at 2.44 Å, 2 Ge at 2.67 Å and 4 Sr (1 at 3.04, 2 at 3.20 and 1 at 3.29 Å)"}, "lowest_mixture_of_other_formulas": [{"formula": "SrNi2Ge2", "space_group": "I4/mmm", "share_of_atoms": 0.5, "formation_energy_eV_per_atom": -0.521, "structure_is_from": "the Materials Project"}, {"formula": "SrNiGe3", "space_group": "I4mm", "share_of_atoms": 0.5, "formation_energy_eV_per_atom": -0.462, "structure_is_by_analogy": true}], "energy_above_that_mixture_meV_per_atom": 17}, "structure": {"cell": {"a": 10.037, "b": 11.94, "c": 5.952}, "sites": [["Sr", "8j", 0.2415, 0.3682, 0], ["Ni", "4a", 0, 0, 0.25], ["Ni", "8j", 0.1125, 0.6303, 0], ["Ge", "4b", 0.5, 0, 0.25], ["Ge", "8g", 0, 0.2429, 0.25], ["Ge", "8j", 0.1465, 0.1044, 0]], "relaxed_in": "r²SCAN", "before_relaxation": {"source": "a calculated one from the Alexandria database", "space_group": "Ibam", "cell": {"a": 10.098, "b": 12.094, "c": 6.003}, "sites": [["Sr", "8j", 0.2419, 0.3677, 0], ["Ni", "4a", 0, 0, 0.25], ["Ni", "8j", 0.1129, 0.6304, 0], ["Ge", "4b", 0.5, 0, 0.25], ["Ge", "8g", 0, 0.2424, 0.25], ["Ge", "8j", 0.1478, 0.1037, 0]]}}, "notes_on_the_results": {"notes": ["The relaxed crystal is itself among the listed phases, one from Alexandria.", "No lower state came from starting with parallel or opposed spins."]}, "run_times": {"relaxation_and_ground_state": ["The learned potential PET-OMat, first guess at the structure, which DFT may not use (20 atoms): 10 s on 4 vCPUs (AMD EPYC).", "r²SCAN single point, 4 runs (spin-polarised): from 9 s (20 atoms, 96 k-points, light settings) to 52 s (40 atoms, 72 k-points, light settings) on 16 vCPUs (AMD EPYC), summing to 80 s.", "r²SCAN single point, 8 runs (20 atoms): from 19 s (96 k-points, light settings) to 2.0 min (96 k-points, spin-polarised, light settings) on 4 vCPUs, summing to 7.2 min.", "r²SCAN relaxation (20 atoms, 144 k-points, 6 steps): 4 s on one H100 GPU.", "r²SCAN single point with band energies (20 atoms, 144 k-points, bands at 122 k-points): 21 s on 16 vCPUs (AMD EPYC).", "Together these used 56 vCPU-minutes and 4 s of an H100."]}}